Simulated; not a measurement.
{"fragment": "CoH(PF3)4", "formula": "CoP4HF12", "face": "Co(0001)", "about": "Part of a network of reactions for the thermal atomic layer deposition of Co on itself. The slab was cut from the crystal at rev-vdW-DF2's lattice (a = 2.478, c = 4.003 Å), and is 6.0 Å thick, with its lowest 50% of atoms held. It's a magnet in rev-vdW-DF2, with up to 1.7 μB on an atom, and the learned potentials that proposed its structures take no spin. In rev-vdW-DF2's tests of this slab with Cl, CO and an adatom, a finer k-mesh than the energies' moved an energy of adsorption by up to 0.02 eV (1.2%), a wider cell (where the site was the same) by 0.01 eV (0.7%), and more held layers by 0.02 eV (0.9%), where the percentages are of those energies' mean size. r²SCAN+rVV10 makes the clean slab a stronger magnet than rev-vdW-DF2 does (1.80 μB an atom against 1.67), and can stand apart on it: counted from CH₄ and H₂, it puts a C atom 0.67 eV higher, against at most 0.13 on the pure metals without spin.", "method": "Plane-wave PAW DFT. rev-vdW-DF2 made the structures and vibrations, from starts that learned potentials proposed, and r²SCAN+rVV10, optB88-vdW and RPBE are single points on those structures. optB88-vdW is close kin to rev-vdW-DF2, so their agreement shows little, and RPBE has no dispersion, so it binds large fragments too weakly. A star marks what is adsorbed. Each fragment is alone in its cell on a clean face, where a film that grows is crowded and rough. Energies are electronic, with no zero-point energy unless they say so. The slab is Co100, with its lowest 50 atoms held, in a cell of 1.33 nm² by 27.5 Å, with a dipole correction. Its k-mesh is 2×2 shifted for structures and 2×2 shifted for energies, which are extrapolated from a Gaussian smearing of 0.2 eV. Each energy had a search for lower electronic states. rev-vdW-DF2's also tested for a magnet, and the other methods have spin only where it found one. Free molecules and solids were relaxed in rev-vdW-DF2 too, in cells and meshes of their own, and each method has one cutoff for them and the slab. Atoms count as bonded within 1.22 times the sum of their covalent radii plus 0.1 Å, and hollows of different stacking aren't told apart. Wavenumbers are with the slab held still, so by the reduced mass the stretch of a bond to one of its atoms is too low, by up to about half where that atom is much the lighter.", "search": "The learned potential PET-MAD relaxed 112 starts, which were made by bringing the free molecule down onto the face, so a form that lies behind a barrier isn't among them. It then tried 96 changes to the lowest. Another learned potential relaxed 144 more starts. DFT relaxed 4 of the proposed structures. Its metal stayed off the slab. ", "known_errors": ["Against 9 binding energies of H, O and small molecules on Ru, Rh and Ir, derived from measurements, the mean absolute error was 0.33 eV (29% of the mean size) in rev-vdW-DF2, 0.49 (43%) in r²SCAN+rVV10, 0.33 (29%) in optB88-vdW and 0.29 (25%) in RPBE. In rev-vdW-DF2, all of them were too strong. RPBE's error is mostly that of NH₃ and two alkanes, which it binds too weakly or not at all. In rev-vdW-DF2, 7 differences between them of over 0.2 eV (0.61 on average) were 25% off, and 100% had the right sign. So rev-vdW-DF2 missed our pass mark (0.2 eV and 25%, with differences under 50% off and 85% right in sign). Trends between faces are barely tested. No measured case had a halogen, a precursor or a large ligand, or was on Mo or a compound.", "In all 26 whole reactions that were checked against tabulated enthalpies (of metal halides, carbonyls and RuO₄), all four methods put the way from the gaseous precursor to the film too far uphill, by a mean 1.6 to 1.9 eV a molecule (47% to 57% of the mean size). Their spread doesn't show this error, and how it's shared among the steps is unknown.", "A random 75 early fragments were searched again, about three times as hard and from another seed. In rev-vdW-DF2 that found a state over 0.1 eV lower (3% of a mean formation energy) in 6 of them, by at most 0.8 eV. The larger ones among them had had about 50 to 65 starts on PET-MAD, where later ones have 112."], "first_starts_that_became_something_else_on_PET-MAD": {"Co(PF3)4* + H*": 23}, "adsorption_energy_eV": {"reaction": "CoH(PF3)4(g) → CoH(PF3)4*", "rev-vdW-DF2": -0.56, "r²SCAN+rVV10": -0.76, "optB88-vdW": -0.78, "RPBE": 0.36, "range": "1.14 eV, 185% of their mean size (0.22 eV without RPBE)", "signs": "differ, but only by RPBE's"}, "formation_energy_eV": {"reaction": "Co(solid) + 12 HF(g) + 4 PH3(g) → CoH(PF3)4* + 11.5 H2(g)", "rev-vdW-DF2": -8.25, "r²SCAN+rVV10": -9.19, "optB88-vdW": -8.98, "RPBE": -5.13, "range": "4.06 eV, 51% of their mean size (0.94 eV without RPBE)", "signs": "agree"}, "desorption": {"about": "Whole, by detailed balance with an ideal gas, assuming that every collision sticks with no barrier, on 15 sites a nm². It may react sooner. The adsorbate's atoms vibrate harmonically on a rigid slab, with imaginary modes and those under 50 cm⁻¹ raised to that, which understates the entropy of what is loosely bound.", "°C": [200, 300, 400], "rev-vdW-DF2_zero_point_change_on_adsorbing_eV": -0.0, "free_energy_of_adsorption_at_10_Pa_eV": {"rev-vdW-DF2": [0.81, 1.08, 1.35], "r²SCAN+rVV10": [0.61, 0.88, 1.15], "optB88-vdW": [0.59, 0.86, 1.13]}, "log10_rate_constant_per_s": {"rev-vdW-DF2": [12.2, 13.1, 13.7], "r²SCAN+rVV10": [10.1, 11.3, 12.1], "optB88-vdW": [9.9, 11.1, 12.0], "range": [2.3, 2.0, 1.7]}, "unbound_at_this_structure_or_too_weakly_bound_for_a_rate_in": ["RPBE"]}, "in_rev-vdW-DF2": {"bonded": "no bond to the slab", "bonds_to_the_slab_Å": "none, and the nearest contact is 2.84 Å", "own_bonds_Å": {"Co1–P3": 2.06, "F2–P3": 1.58, "P3–F4": 1.58, "P3–F5": 1.58, "Co1–P7": 2.06, "F6–P7": 1.58, "P7–F8": 1.58, "P7–F9": 1.58, "Co1–P11": 2.06, "F10–P11": 1.58, "P11–F12": 1.58, "P11–F13": 1.58, "Co1–P15": 2.08, "F14–P15": 1.57, "P15–F16": 1.57, "P15–F17": 1.57, "Co1–H18": 1.51}, "bader_charge_e": -0.16, "bader_charges_e": {"Co1": 0.01, "F2": -0.79, "P3": 2.38, "F4": -0.81, "F5": -0.81, "F6": -0.81, "P7": 2.38, "F8": -0.79, "F9": -0.81, "F10": -0.81, "P11": 2.38, "F12": -0.79, "F13": -0.81, "F14": -0.79, "P15": 2.41, "F16": -0.79, "F17": -0.79}, "work_function_eV": {"clean": 5.22, "with_it": 5.06}, "moment_of_the_cell_μB": {"clean": 165.6, "with_it": 165.59}, "largest_move_of_a_slab_atom_Å": 0.01, "wavenumbers_cm-1": "2i 4 14 23 25 25 39 40 41 47 51 51 72 73 76 176 181 182 204 211 212 215 223 223 328 328 332 343 346 347 358 358 387 387 398 487 487 502 508 631 631 791 791 808 812 816 817 823 823 852 859 860 896 1840", "poses_and_their_eV_above_it_on_the_structures_mesh": [["no bond to the slab", 0.0], ["no bond to the slab", 0.15]], "structure_Å": "Co1 0.00 0.00 4.36; F2 -0.05 -3.04 5.26; P3 -0.03 -2.04 4.04; F4 1.16 -2.71 3.24; F5 -1.22 -2.67 3.23; F6 2.92 0.29 3.22; P7 1.78 1.00 4.04; F8 2.66 1.48 5.26; F9 1.76 2.36 3.25; F10 -2.93 0.35 3.25; P11 -1.75 1.04 4.04; F12 -2.61 1.57 5.26; F13 -1.71 2.39 3.22; F14 0.04 1.38 7.20; P15 0.00 0.00 6.44; F16 1.17 -0.72 7.20; F17 -1.20 -0.65 7.21; H18 0.00 0.00 2.85"}, "run_times": ["a search for a fragment's poses with the learned potential PET-MAD (118 atoms): 2,666 s on 16 vCPUs (Intel Xeon).", "relaxations with a learned potential, and not DFT (118 atoms): 31 s on one shared H100.", "rev-vdW-DF2 relaxation of a slab, 5 runs (100 to 118 atoms): 225 to 2,055 s each on 16 vCPUs (AMD EPYC, Intel Xeon).", "rev-vdW-DF2 single point on a slab, with a search for lower electronic states, 3 runs (100 to 118 atoms): 280 to 552 s each on 16 vCPUs (AMD EPYC, Intel Xeon).", "r²SCAN+rVV10 single point on a slab, with a search for lower electronic states, 2 runs (100 to 118 atoms): 720 to 1,334 s each on 16 vCPUs (AMD EPYC, Intel Xeon).", "optB88-vdW single point on a slab, with a search for lower electronic states, 2 runs (100 to 118 atoms): 644 to 1,405 s each on 16 vCPUs (Intel Xeon).", "RPBE single point on a slab, with a search for lower electronic states, 2 runs (100 to 118 atoms): 252 to 612 s each on 16 vCPUs (AMD EPYC, Intel Xeon).", "rev-vdW-DF2 force constants of an adsorbate by finite differences in the DFT code, 3 runs (118 atoms): 2,343 to 3,048 s each on 16 vCPUs (AMD EPYC)."]}